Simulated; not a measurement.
{"formula": "Sr2YRuO6", "space_group": "P2_1/c", "property": "infrared spectrum", "method": {"name": "r²SCAN, from the harmonic vibrations at Γ and the Born charges, with those charges from Berry phases, and with the electronic permittivity in HSE06", "program": "dft", "known_error": "In our tests of r²SCAN on 200 measured infrared and Raman lines of 41 crystals, half of the frequencies were within 1.6% and nine in ten within 7%, soft ones worst, but no intensity was compared with a measurement; none of those tests was on a magnet."}, "notes": ["In our tests HSE06's electronic permittivity was 5% below the measured one in MnO, and 7 to 25% below PBEsol+U's in four oxides.", "By symmetry, the optical modes are 12Ag + 12Bg, seen in Raman spectra alone; and 17Au + 16Bu, seen in infrared spectra alone.", "The lines are at their harmonic, transverse frequencies. Stability away from Γ wasn't calculated. Intensities are areas, averaged over directions and for a mole of the formula as it's written. A relative one has the largest as 100, and is null where symmetry forbids the line. Brackets give the direction of the field that is absorbed. Only the main shares of the kinetic energy are given. A line with no motion named may still stretch bonds.", "The remaining notes are on the crystal's structure and ground state.", "r²SCAN can choose the wrong magnetic order, or give one to a crystal that really has none."], "caution": "Some of these results are doubtful; see the notes after them.", "values": {"infrared_active_lines": 33, "strongest_line_cm-1": 522, "its_intensity_km_per_mol": 2119, "total_intensity_km_per_mol": 12571, "highest_polar_longitudinal_frequency_cm-1": 733, "lines": [{"frequency_cm-1": 89, "symmetry": "Au (∥ b)", "relative_intensity": 0, "raman_active": false, "kinetic_energy": "Sr 69%"}, {"frequency_cm-1": 96, "symmetry": "Ag", "relative_intensity": null, "raman_active": true, "kinetic_energy": "Sr 81%, O 19%"}, {"frequency_cm-1": 99, "symmetry": "Bu (⊥ b)", "relative_intensity": 1, "raman_active": false, "kinetic_energy": "Sr 68%, Y 23%"}, {"frequency_cm-1": 107, "symmetry": "Au (∥ b)", "relative_intensity": 1, "raman_active": false, "kinetic_energy": "Sr 80%"}, {"frequency_cm-1": 110, "symmetry": "Bg", "relative_intensity": null, "raman_active": true, "kinetic_energy": "Sr 94%"}, {"frequency_cm-1": 113, "symmetry": "Ag", "relative_intensity": null, "raman_active": true, "kinetic_energy": "Sr 55%, O 45%"}, {"frequency_cm-1": 122, "symmetry": "Bu (⊥ b)", "relative_intensity": 4, "raman_active": false, "kinetic_energy": "Ru 38%, O 28%, Sr 24%", "motion": "shifts RuO₆ groups"}, {"frequency_cm-1": 129, "symmetry": "Au (∥ b)", "relative_intensity": 2, "raman_active": false, "kinetic_energy": "Ru 32%, Sr 32%, O 18%"}, {"frequency_cm-1": 129, "symmetry": "Ag", "relative_intensity": null, "raman_active": true, "kinetic_energy": "Sr 95%"}, {"frequency_cm-1": 138, "symmetry": "Bg", "relative_intensity": null, "raman_active": true, "kinetic_energy": "Sr 84%, O 16%"}, {"frequency_cm-1": 139, "symmetry": "Bu (⊥ b)", "relative_intensity": 9, "raman_active": false, "kinetic_energy": "Sr 51%, Ru 20%, Y 16%"}, {"frequency_cm-1": 142, "symmetry": "Bg", "relative_intensity": null, "raman_active": true, "kinetic_energy": "O 74%, Sr 26%", "motion": "turns RuO₆ groups"}, {"frequency_cm-1": 143, "symmetry": "Au (∥ b)", "relative_intensity": 6, "raman_active": false, "kinetic_energy": "Sr 36%, Ru 29%, Y 21%"}, {"frequency_cm-1": 148, "symmetry": "Bg", "relative_intensity": null, "raman_active": true, "kinetic_energy": "O 71%, Sr 29%", "motion": "turns RuO₆ groups"}, {"frequency_cm-1": 152, "symmetry": "Bu (⊥ b)", "relative_intensity": 10, "raman_active": false, "kinetic_energy": "Sr 59%, O 16%, Ru 15%"}, {"frequency_cm-1": 153, "symmetry": "Bg", "relative_intensity": null, "raman_active": true, "kinetic_energy": "Sr 55%, O 45%"}, {"frequency_cm-1": 154, "symmetry": "Au (∥ b)", "relative_intensity": 4, "raman_active": false, "kinetic_energy": "Y 34%, Ru 32%, Sr 24%"}, {"frequency_cm-1": 169, "symmetry": "Ag", "relative_intensity": null, "raman_active": true, "kinetic_energy": "Sr 59%, O 41%"}, {"frequency_cm-1": 208, "symmetry": "Au (∥ b)", "relative_intensity": 11, "raman_active": false, "kinetic_energy": "Y 46%, O 34%, Ru 19%"}, {"frequency_cm-1": 217, "symmetry": "Ag", "relative_intensity": null, "raman_active": true, "kinetic_energy": "O 96%", "motion": "turns RuO₆ groups"}, {"frequency_cm-1": 224, "symmetry": "Bu (⊥ b)", "relative_intensity": 3, "raman_active": false, "kinetic_energy": "Y 46%, O 35%"}, {"frequency_cm-1": 228, "symmetry": "Bu (⊥ b)", "relative_intensity": 44, "raman_active": false, "kinetic_energy": "Y 60%, O 32%"}, {"frequency_cm-1": 233, "symmetry": "Bu (⊥ b)", "relative_intensity": 39, "raman_active": false, "kinetic_energy": "Y 66%, O 26%"}, {"frequency_cm-1": 233, "symmetry": "Au (∥ b)", "relative_intensity": 25, "raman_active": false, "kinetic_energy": "Y 52%, O 37%"}, {"frequency_cm-1": 235, "symmetry": "Au (∥ b)", "relative_intensity": 4, "raman_active": false, "kinetic_energy": "Y 52%, O 36%"}, {"frequency_cm-1": 243, "symmetry": "Ag", "relative_intensity": null, "raman_active": true, "kinetic_energy": "O 96%", "motion": "turns RuO₆ groups"}, {"frequency_cm-1": 261, "symmetry": "Bg", "relative_intensity": null, "raman_active": true, "kinetic_energy": "O 91%", "motion": "turns RuO₆ groups"}, {"frequency_cm-1": 268, "symmetry": "Au (∥ b)", "relative_intensity": 0, "raman_active": false, "kinetic_energy": "O 91%", "motion": "bends RuO₆ groups"}, {"frequency_cm-1": 270, "symmetry": "Au (∥ b)", "relative_intensity": 1, "raman_active": false, "kinetic_energy": "O 80%", "motion": "bends RuO₆ groups"}, {"frequency_cm-1": 280, "symmetry": "Bu (⊥ b)", "relative_intensity": 3, "raman_active": false, "kinetic_energy": "O 87%", "motion": "bends RuO₆ groups"}, {"frequency_cm-1": 289, "symmetry": "Bu (⊥ b)", "relative_intensity": 2, "raman_active": false, "kinetic_energy": "O 87%", "motion": "bends RuO₆ groups"}, {"frequency_cm-1": 310, "symmetry": "Au (∥ b)", "relative_intensity": 9, "raman_active": false, "kinetic_energy": "O 89%", "motion": "bends RuO₆ groups"}, {"frequency_cm-1": 328, "symmetry": "Ag", "relative_intensity": null, "raman_active": true, "kinetic_energy": "O 99%", "motion": "bends RuO₆ groups"}, {"frequency_cm-1": 336, "symmetry": "Bu (⊥ b)", "relative_intensity": 0, "raman_active": false, "kinetic_energy": "O 90%", "motion": "bends RuO₆ groups"}, {"frequency_cm-1": 353, "symmetry": "Au (∥ b)", "relative_intensity": 29, "raman_active": false, "kinetic_energy": "Ru 51%, O 42%", "motion": "bends RuO₆ groups"}, {"frequency_cm-1": 353, "symmetry": "Bg", "relative_intensity": null, "raman_active": true, "kinetic_energy": "O 98%", "motion": "bends RuO₆ groups"}, {"frequency_cm-1": 363, "symmetry": "Bu (⊥ b)", "relative_intensity": 35, "raman_active": false, "kinetic_energy": "O 47%, Ru 46%", "motion": "bends RuO₆ groups"}, {"frequency_cm-1": 370, "symmetry": "Bu (⊥ b)", "relative_intensity": 45, "raman_active": false, "kinetic_energy": "O 52%, Ru 42%", "motion": "bends RuO₆ groups"}, {"frequency_cm-1": 385, "symmetry": "Bg", "relative_intensity": null, "raman_active": true, "kinetic_energy": "O 99%", "motion": "bends RuO₆ groups"}, {"frequency_cm-1": 387, "symmetry": "Bu (⊥ b)", "relative_intensity": 3, "raman_active": false, "kinetic_energy": "O 62%, Ru 29%", "motion": "bends RuO₆ groups"}, {"frequency_cm-1": 393, "symmetry": "Ag", "relative_intensity": null, "raman_active": true, "kinetic_energy": "O 100%", "motion": "bends RuO₆ groups"}, {"frequency_cm-1": 399, "symmetry": "Ag", "relative_intensity": null, "raman_active": true, "kinetic_energy": "O 100%", "motion": "bends RuO₆ groups"}, {"frequency_cm-1": 399, "symmetry": "Au (∥ b)", "relative_intensity": 1, "raman_active": false, "kinetic_energy": "O 65%, Ru 27%", "motion": "bends RuO₆ groups"}, {"frequency_cm-1": 425, "symmetry": "Bg", "relative_intensity": null, "raman_active": true, "kinetic_energy": "O 100%", "motion": "bends RuO₆ groups"}, {"frequency_cm-1": 434, "symmetry": "Au (∥ b)", "relative_intensity": 0, "raman_active": false, "kinetic_energy": "O 82%", "motion": "bends RuO₆ groups"}, {"frequency_cm-1": 518, "symmetry": "Bu (⊥ b)", "relative_intensity": 12, "raman_active": false, "kinetic_energy": "O 91%", "motion": "stretches Ru–O antisymmetrically"}, {"frequency_cm-1": 522, "symmetry": "Au (∥ b)", "relative_intensity": 100, "raman_active": false, "kinetic_energy": "O 93%", "motion": "stretches Ru–O antisymmetrically"}, {"frequency_cm-1": 532, "symmetry": "Au (∥ b)", "relative_intensity": 5, "raman_active": false, "kinetic_energy": "O 90%", "motion": "stretches Ru–O antisymmetrically"}, {"frequency_cm-1": 532, "symmetry": "Bu (⊥ b)", "relative_intensity": 96, "raman_active": false, "kinetic_energy": "O 93%", "motion": "stretches Ru–O antisymmetrically"}, {"frequency_cm-1": 537, "symmetry": "Bu (⊥ b)", "relative_intensity": 89, "raman_active": false, "kinetic_energy": "O 93%", "motion": "stretches Ru–O antisymmetrically"}, {"frequency_cm-1": 553, "symmetry": "Au (∥ b)", "relative_intensity": 0, "raman_active": false, "kinetic_energy": "O 83%, Ru 17%", "motion": "stretches Ru–O antisymmetrically"}, {"frequency_cm-1": 559, "symmetry": "Bg", "relative_intensity": null, "raman_active": true, "kinetic_energy": "O 100%", "motion": "stretches Ru–O antisymmetrically"}, {"frequency_cm-1": 560, "symmetry": "Ag", "relative_intensity": null, "raman_active": true, "kinetic_energy": "O 100%", "motion": "stretches Ru–O antisymmetrically"}, {"frequency_cm-1": 567, "symmetry": "Ag", "relative_intensity": null, "raman_active": true, "kinetic_energy": "O 100%", "motion": "stretches Ru–O antisymmetrically"}, {"frequency_cm-1": 690, "symmetry": "Bg", "relative_intensity": null, "raman_active": true, "kinetic_energy": "O 99%", "motion": "stretches Ru–O antisymmetrically"}, {"frequency_cm-1": 732, "symmetry": "Bg", "relative_intensity": null, "raman_active": true, "kinetic_energy": "O 100%", "motion": "stretches Ru–O symmetrically"}, {"frequency_cm-1": 758, "symmetry": "Ag", "relative_intensity": null, "raman_active": true, "kinetic_energy": "O 100%", "motion": "stretches Ru–O symmetrically"}]}, "structure": {"cell": {"a": 5.767, "b": 5.808, "c": 9.969, "beta": 124.98}, "sites": [["Sr", "4e", 0.2585, 0.0338, 0.7508], ["Y", "2a", 0, 0, 0], ["Ru", "2d", 0.5, 0, 0.5], ["O", "4e", 0.1944, 0.0176, 0.2667], ["O", "4e", 0.2694, 0.6999, 0.0375], ["O", "4e", 0.3425, 0.2302, 0.0394]], "relaxed_in": "r²SCAN", "starting_structure": "a calculated one from the Materials Project"}, "ground_state": {"method": "r²SCAN", "program": "dft", "energy_above_hull_meV_per_atom": 0, "magnetic_order": "antiferromagnetic"}, "notes_on_the_results": {"notes": ["The second strongest line, at 532 cm⁻¹, is 96% as strong as the strongest, so a small error could make them change places.", "The Born charges, as means over directions and each element's atoms, are 2.48 for Sr, 5.18 for Y, 6.06 for Ru and −2.70 for O.", "The remaining notes are on the crystal's structure and ground state.", "Without a U, the gap in r²SCAN of a compound with moments on an open d shell can be several times too narrow.", "The ground state leaves out spin–orbit coupling, which is strong on Ru, and can change or remove the moments, and with them the order and any gap."]}, "run_times": {"this_property": ["r²SCAN finite-difference Γ-point phonons with their ground state (20 atoms, 90 k-points, spin-polarised): 31 min on 16 vCPUs (AMD EPYC).", "r²SCAN single point with Berry-phase polarisation, 31 runs (20 atoms, 245 k-points, spin-polarised): 2.4 to 4.2 min each on 16 vCPUs, summing to 1.8 h.", "HSE06 single point (20 atoms, 36 k-points, spin-polarised): 57 s on 16 vCPUs (AMD EPYC).", "HSE06 DFPT permittivity and Born charges with their ground state (20 atoms, 36 k-points, spin-polarised): 36 min on 32 vCPUs (AMD EPYC).", "Together these used 57 vCPU-hours."]}}